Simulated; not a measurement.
{"formula": "Na4In3GaO8", "space_group": "R-3m", "property": "spin–orbit splittings at the band edges", "method": {"name": "r²SCAN with spin–orbit coupling", "program": "dft", "known_error": "In our tests on 11 semiconductors with no atom heavier than tellurium, r²SCAN's split-off energies were typically 5% under the measured ones (in Carrier and Wei, arXiv:cond-mat/0403409), while its gaps are usually too narrow, and its spin splittings have had only one test against measurement (Sakano et al., arXiv:1205.3005)."}, "notes": ["The bands, and so the gap, were made self-consistent with spin–orbit coupling, with no atom moved.", "The crystal has an inversion, which with time reversal keeps every level twofold, so no band's spins are split.", "The remaining notes are on the crystal's structure and ground state.", "The gap in r²SCAN is typically 20 to 30% too narrow, by our tests."], "values": {"r²SCAN_gap_without_the_coupling_eV": 2.82, "r²SCAN_gap_with_the_coupling_eV": 2.82, "valence_top_at": "Γ", "conduction_bottom_at": "Γ", "valence_spin_splitting_meV": 0, "valence_spin_splitting_coefficient_α_eV_Å": 0, "conduction_spin_splitting_meV": 0, "conduction_spin_splitting_coefficient_α_eV_Å": 0}, "structure": {"cell": {"a": 6.359, "c": 16.231}, "sites": [["Na", "3a", 0, 0, 0], ["Na", "9e", 0.5, 0, 0], ["In", "9d", 0.5, 0, 0.5], ["Ga", "3b", 0, 0, 0.5], ["O", "6c", 0, 0, 0.2388], ["O", "18h", 0.1579, 0.8421, 0.5692]], "relaxed_in": "r²SCAN", "starting_structure": "a calculated one from the Alexandria database"}, "ground_state": {"method": "r²SCAN", "program": "dft", "energy_above_hull_meV_per_atom": 28, "magnetic_order": "none"}, "notes_on_the_results": {"notes": ["Without the coupling, neither edge is a threefold level that lies clear of the other bands, so no split-off energy is given."]}, "run_times": {"this_property": ["r²SCAN+SOC single point with band energies (16 atoms, 4×4×4 k-mesh, with a search for the band edges over many further k-points): 11 s on 16 vCPUs (Intel Xeon)."]}}